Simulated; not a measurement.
{"formula": "RbCaGaF6", "space_group": "Imma", "property": "Bader charges", "method": {"name": "r²SCAN, with Bader's analysis of the density", "program": "our DFT code", "known_error": "In our tests on over 100 crystals, our DFT code's and VASP's mean charges of an element differed by 0.01 e in the median, and by about 0.3 e at most, in perchlorates, where our DFT code's match a calculation with all the electrons."}, "notes": ["A Bader charge is not an oxidation state: in a salt it's usually smaller, and in an alloy it also counts how the atoms share the space.", "Our own script averages the atoms' charges, and gives any maximum of the density on a bond between two like atoms of a non-metal or metalloid to those atoms.", "The remaining notes are on the crystal's structure and ground state.", "The gap of a halide in r²SCAN is typically 25 to 35% too narrow, by our tests."], "values": {"mean_charges_e": {"Rb": 0.93, "Ca": 1.7, "Ga": 2.2, "F": -0.8}, "mean_basin_volumes_Å3": {"Rb": 26.9, "Ca": 12.0, "Ga": 6.4, "F": 15.5}}, "structure": {"cell": {"a": 7.373, "b": 7.576, "c": 9.97}, "sites": [["Rb", "4e", 0, 0.25, 0.5989], ["Ca", "4a", 0, 0, 0], ["Ga", "4c", 0.25, 0.25, 0.25], ["F", "4e", 0, 0.25, 0.197], ["F", "4e", 0, 0.25, 0.8891], ["F", "16j", 0.2261, 0.0758, 0.3813]], "relaxed_in": "r²SCAN", "starting_structure": "a calculated one from the Alexandria database"}, "ground_state": {"method": "r²SCAN", "program": "our DFT code", "energy_above_hull_meV_per_atom": 28, "magnetic_order": "none"}, "run_times": {"this_property": ["Our DFT code, r²SCAN single point with Bader charges (18 atoms, 5×5×5 k-mesh): 28 s on 4 vCPUs (Intel Xeon)."]}}